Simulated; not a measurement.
{"formula": "YZn3Ga2", "space_group": "C2/m", "property": "Bader charges", "method": {"name": "r²SCAN, with Bader's analysis of the density", "program": "our DFT code", "known_error": "In our tests on over 100 crystals, our DFT code's and VASP's mean charges of an element differed by 0.01 e in the median, and by about 0.3 e at most, in perchlorates, where our DFT code's match a calculation with all the electrons."}, "notes": ["Sites are numbered by element in the order of the structure's list, and are given only where an element's atoms differ by 0.05 e or more.", "A Bader charge is not an oxidation state: in a salt it's usually smaller, and in an alloy it also counts how the atoms share the space.", "Our own script averages the atoms' charges, and gives any maximum of the density on a bond between two like atoms of a non-metal or metalloid to those atoms.", "Electrons between the atoms, as in an electride, count as an atom's unless the density has a maximum there."], "structure": {"cell": {"a": 15.124, "b": 4.12, "c": 7.527, "beta": 115.87}, "sites": [["Y", "4i", 0.1473, 0, 0.0735], ["Zn", "4i", 0.0349, 0, 0.3725], ["Zn", "4i", 0.3132, 0, 0.5413], ["Zn", "4i", 0.3926, 0, 0.2899], ["Ga", "4i", 0.1992, 0, 0.7089], ["Ga", "4i", 0.4798, 0, 0.8279]], "relaxed_in": "r²SCAN", "starting_structure": "a calculated one from the Alexandria database"}, "values": {"mean_charges_e": {"Y": 1.64, "Zn": -0.11, "Ga": -0.65}, "charges_of_unlike_sites_e": {"Zn1": -0.08, "Zn2": -0.1, "Zn3": -0.16}, "mean_basin_volumes_Å3": {"Y": 16.7, "Zn": 16.2, "Ga": 20.1}}, "ground_state": {"method": "r²SCAN", "program": "our DFT code", "energy_above_hull_meV_per_atom": 60, "magnetic_order": "none"}, "run_times": {"this_property": ["Our DFT code, r²SCAN single point with Bader charges (12 atoms, 450 k-points): 27 s on 16 vCPUs (AMD EPYC)."]}}